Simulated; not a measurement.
{"formula": "Si3PH9", "space_group": "P2_1/c", "property": "refractive index and optical absorption", "method": {"name": "r²SCAN+rVV10 by independent particles, moved to HSE06's gap, without excitons, local fields, phonons or spin–orbit coupling", "program": "dft", "known_error": "In our tests on three crystals of molecules or rare-gas atoms the refractive index was 6 to 9% too high, partly because their relaxed cells are denser than the measured ones."}, "notes": ["The onsets rest on HSE06's gap, which is too narrow in such crystals, and leave out excitons, which lower a real edge and so take back much of that error, or reverse it. In our two tests, that gap lay 0.3 and 0.4 eV above the measured edge of absorption.", "Coordinates of k are in the reciprocal axes of the conventional cell.", "The remaining notes are on the crystal's structure and ground state.", "In a crystal of molecules, the gap in r²SCAN+rVV10 was typically 35 to 45% narrower than by G₀W₀ in our tests."], "structure": {"cell": {"a": 5.958, "b": 12.574, "c": 9.425, "beta": 93.57}, "sites": [["Si", "4e", 0.1026, 0.1142, 0.3361], ["Si", "4e", 0.2934, 0.7189, 0.3808], ["Si", "4e", 0.3038, 0.0437, 0.8014], ["P", "4e", 0.2761, 0.6131, 0.1874], ["H", "4e", 0.143, 0.0529, 0.9154], ["H", "4e", 0.1543, 0.6768, 0.4937], ["H", "4e", 0.1746, 0.2138, 0.4098], ["H", "4e", 0.1823, 0.0207, 0.4215], ["H", "4e", 0.1999, 0.11, 0.1947], ["H", "4e", 0.2067, 0.6752, 0.8335], ["H", "4e", 0.2567, 0.1294, 0.6953], ["H", "4e", 0.4631, 0.556, 0.6352], ["H", "4e", 0.469, 0.2275, 0.0642]], "relaxed_in": "r²SCAN+rVV10", "starting_structure": "a calculated one from the Materials Project"}, "values": {"refractive_index_at_long_wavelengths": 1.81, "electronic_permittivity": 3.29, "refractive_index_at_589_nm": 1.86, "refractive_index_at_589_nm_by_polarisation": {"at 33° from c": 1.82, "along b": 1.87, "at 36° from a": 1.88}, "birefringence_at_long_wavelengths": 0.054, "birefringence_at_589_nm": 0.06, "abbe_number": 26, "onset_of_direct_absorption_at_1_per_μm_eV": 5.21, "onset_above_band_gap_eV": 0.12, "onset_of_direct_absorption_at_10_per_μm_eV": 5.33, "direct_absorption_at_589_nm_per_μm": 0, "efficiency_of_an_ideal_solar_cell_0.5_μm_thick_by_direct_absorption_percent": 0.0}, "ground_state": {"method": "r²SCAN+rVV10", "program": "dft", "energy_above_hull_meV_per_atom": 8, "magnetic_order": "none"}, "notes_on_the_results": {"notes": ["Every transition is moved up by 0.63 eV, which makes the least direct gap 5.15 eV, as in HSE06. The band gap in HSE06 is 5.08 eV, and without phonons nothing is absorbed between the two.", "The transition across r²SCAN+rVV10's least direct gap, at the zone-boundary point k = (0.5, 0, 0), is forbidden or nearly so: its Kane energy 2|p|²/m is under 0.01 eV. The first transition at that point whose mean Kane energy is 1 eV or more lies 0.18 eV higher.", "Some polarisation reaches 1 per μm at 5.16 eV, and at 5.32 eV all of them do, a spread of 0.16 eV. The first polarisation lies at 42° from a and the last along b, 90° apart.", "Up to 12 eV, the mean ε₂, smoothed by 0.1 eV, has peaks of 2.6 at 5.8 eV and 7.2 at 8.1 eV."]}, "run_times": {"this_property": ["HSE06 single point with band energies (52 atoms, 8 k-points, bands at 6 k-points): 16 s on 32 vCPUs (AMD EPYC).", "r²SCAN+rVV10 single point with independent-particle optics (52 atoms, 36 k-points, 18-point k-mesh for the optics, 204 bands, k·p interpolation between the k-points): 32 s on 16 vCPUs (AMD EPYC).", "r²SCAN+rVV10 single point with independent-particle optics (52 atoms, 36 k-points, 1 k-point for the optics, 96 empty bands): 25 s on 16 vCPUs (AMD EPYC).", "Together these used 24 vCPU-minutes."]}}